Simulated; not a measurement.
{"formula": "CoNi2", "space_group": "I4_1/amd", "property": "magnetic ground state among collinear orders", "method": {"name": "r²SCAN", "program": "dft", "known_error": "On metals of V to Ni other than oxides and halides in our tests, it told rightly whether a magnet has a net moment or is an antiferromagnet in 82 of 96, made strong magnets' net moments 14% too large on average, and gave moments to 13 of 22 that have no magnetic order. Its competing phases and elements may have used any of our builds. Put on one zero, their energies agreed within 0.13 meV per atom in nine of ten, but about one magnetic run in fifty ended in another state."}, "notes": ["The moments are spins alone, and a site's is that within a sphere whose radius is about 0.4 of its atom's shortest bond.", "A label such as Ni1 counts that element's sites, in the structure's order.", "Moments that are too large can reverse the polarisation's sign, as they do in iron.", "r²SCAN puts the magnetic metals Cr, Fe and Co too low in energy beside many of their compounds, so one that has been made can seem unstable, most of all where that element is among its competing phases.", "In our tests r²SCAN made most magnetic metals' net moments too large, a few by over half. A weak moment can be several times too large, and even a large one may not be real."], "caution": "Some of these results are doubtful; see the notes after them.", "structure": {"origin_choice": 2, "cell": {"a": 3.524, "c": 20.503}, "sites": [["Co", "8e", 0, 0.25, 0.29], ["Ni", "8e", 0, 0.25, 0.1246], ["Ni", "8e", 0, 0.25, 0.7914]], "relaxed_in": "r²SCAN", "starting_structure": "a calculated one from the Alexandria database"}, "values": {"magnetic_order": "ferromagnetic", "kind_of_order_is_decided_in_this_method": true, "net_moment_μB_per_formula_unit": 3.39, "magnetisation_T": 1.24, "site_moments_μB": {"Co": 2.03, "Ni1": 0.81, "Ni2": 0.81}, "spin_polarisation_at_fermi_level_percent": -66, "list_of_orders": [{"order": "parallel spins", "energy_meV_per_magnetic_atom": 0}, {"order": "spins opposed in none of the Co–Co pairs at 2.41 Å, half of the Ni1–Ni2 pairs at 2.46 Å, all of the Co–Ni1 pairs at 3.40 Å and all of the Ni2–Ni2 pairs at 3.44 Å (0.2 to 0.8 μB on only 3/4 of the Ni)", "energy_meV_per_magnetic_atom": 70}, {"order": "spins opposed in none of the Co–Co pairs at 2.41 Å and all of the Ni2–Ni2 pairs at 3.44 Å (0.8 μB on only half of the Ni)", "energy_meV_per_magnetic_atom": 70}, {"order": "spins opposed in all of the Co–Co pairs at 2.41 Å, none of the Ni1–Ni2 pairs at 2.46 Å, all of the Co–Ni1 pairs at 3.40 Å and none of the Ni2–Ni2 pairs at 3.44 Å", "energy_meV_per_magnetic_atom": 131}]}, "ground_state": {"method": "r²SCAN", "program": "dft", "energy_above_hull_meV_per_atom": 13}, "notes_on_the_results": {"notes": ["By their coarse meshes of k-points, the list's energies can be several meV off.", "The polarisation is averaged over about 0.1 eV, and is negative since it favours the minority spin.", "Another structure of this formula, one from Alexandria in space group Immm, lies 8 meV per atom below the crystal.", "This is the lowest state found from 24 collinear starts. The list's distances and energies, per Co or Ni atom, are from rougher runs with fewer k-points, on the structure relaxed from parallel spins. With the two compared states relaxed and with the full k-points, the best other state (spins opposed in none of the Co–Co pairs at 2.41 Å, half of Ni1–Ni2 at 2.46 Å, half of Co–Ni1 at 3.40 Å and all of Ni2–Ni2 at 3.44 Å) lies 64 meV per Co or Ni atom higher. The list leaves out further states, from +140 up."]}}